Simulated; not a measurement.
{"formula": "SnGeS3", "space_group": "P2_1/c", "property": "point defect", "of": {"defect": "Ge on Sn's site"}, "method": {"name": "HSE06 supercell at one k-point, with the atoms held where r²SCAN+rVV10 left them after a search in PBEsol, and corrected for its size", "program": "VASP 6.6.1, with our DFT code for the band gap and the permittivities, and pydefect 0.10.1 for the correction"}, "notes": ["Charges from +2 to −2 were calculated, in a supercell of 60 atoms whose images lie 10.1 Å apart. There, at one mean-value k-point, away from Γ, VASP relaxed 19 defect structures with PBEsol, and then, with r²SCAN+rVV10, the best at each charge that the defect held. A relaxation stops, often at its first step in the second functional, once it is predicted to gain under 4 meV more in the first or 8 meV in the second, and that gain is counted. One that runs out of steps may have up to 50 meV left. The size correction (after Kumagai and Oba) uses a static permittivity of 9 to 57 by axis.", "VASP then ran HSE06 on three of the defect's structures and on the perfect cell, with the atoms held. Those are the states that were stable in r²SCAN or might become so, and the hybrid hasn't tested any other charge. The valence-band top is the perfect cell's highest level, moved by r²SCAN's step from its k-point to the true top, and the gap of 2.2 eV is HSE06's by our DFT code. These values leave out spin–orbit coupling, which hardly changes the ground state's gap.", "An electron that might trap itself beside it wasn't sought. Only the nearest neighbours are listed, so longer bonds may be left out.", "The remaining notes are on the crystal's structure and ground state.", "The gap in r²SCAN+rVV10 is typically 20 to 30% too narrow, by our tests."], "caution": "The crystal's structure or ground state is in some doubt; see the notes after the results.", "structure": {"cell": {"a": 7.312, "b": 10.14, "c": 6.849, "beta": 105.2}, "sites": [["Sn", "4e", 0.1234, 0.0802, 0.2743], ["Ge", "4e", 0.3177, 0.7093, 0.4966], ["S", "4e", 0.0529, 0.6769, 0.9196], ["S", "4e", 0.2225, 0.5054, 0.415], ["S", "4e", 0.4907, 0.2159, 0.6873]], "relaxed_in": "r²SCAN+rVV10", "starting_structure": "a measured one from the Crystallography Open Database"}, "values": {"host_band_gap_eV": 2.17, "stable_charges": [0, -2], "transition_levels": [{"charges": "0/-2", "above_valence_band_eV": 1.54, "below_conduction_band_eV": 0.62}]}, "ground_state": {"method": "r²SCAN+rVV10", "program": "our DFT code", "energy_above_hull_meV_per_atom": 0, "magnetic_order": "none"}, "notes_on_the_results": {"notes": ["As the Fermi level rises through the gap, the defect's charge goes from 0 to −2. (0/−2) lies 1.54 eV above the valence-band top and 0.62 eV below the conduction-band bottom. It takes more than one electron at once (negative U), and there the charge −1 lies 0.52 eV higher. No positive state was found to be stable in the gap.", "Counting from the valence-band top, the study from r²SCAN+rVV10's energies, in the same gap, has (0/−2) at 1.41 eV.", "At a charge of 0, it has 5 S at 2.41 to 3.06 Å, where Sn had 5 S at 2.63 to 2.93 Å, and lies 0.3 Å off the site. At a charge of −2, it has 6 S at 2.62 to 3.00 Å, where Sn had 5 S at 2.63 to 2.93 Å, and lies 0.3 Å off the site, and one S atom has moved 1.0 Å towards the defect's site.", "The remaining notes are on the crystal's structure and ground state.", "Learned potentials relaxed some other structures of this formula and put them higher, and DFT didn't calculate them, so one may still be lower."], "on_the_method": {"known_error": "This sort of defect wasn't checked systematically, but donors' levels deeper than 0.1 eV were 0.3 eV from measured ones on average, and anion vacancies' 0.5 eV."}}, "run_times": {"this_property": ["Our DFT code, r²SCAN single point (20 atoms, 20 k-points): 8 s on 4 vCPUs (AMD EPYC).", "Our DFT code, r²SCAN single point (20 atoms, 90 k-points): 15 s on 16 vCPUs (AMD EPYC).", "Our DFT code, r²SCAN single point with band energies, 2 runs (20 atoms, 20 k-points): 9 s (bands at 30 k-points) and 16 s (bands at 78 k-points) on 16 vCPUs (AMD EPYC).", "Our DFT code, r²SCAN single point with band energies (20 atoms, 20 k-points, bands at 10 k-points): 10 s on 4 vCPUs (AMD EPYC).", "Our DFT code, HSE06 single point with band energies (20 atoms, 24 k-points, bands at 2 k-points): 2.1 min on 32 vCPUs (AMD EPYC).", "Our DFT code, r²SCAN single point with band energies (20 atoms, 40 k-points, bands at 4 k-points): 20 s on 4 vCPUs (AMD EPYC).", "Our DFT code, r²SCAN DFPT Γ-point phonons, permittivity and Born charges with their ground state (20 atoms, 32 k-points, further k-points of its own for the field's response): 88 s on 16 vCPUs (AMD EPYC).", "Our DFT code, r²SCAN DFPT Γ-point phonons with their ground state (20 atoms, 120 k-points): 2.5 min on 16 vCPUs (AMD EPYC).", "pydefect, finite-size charge corrections, 19 runs: 2 to 4 s each on 4 vCPUs (AMD EPYC), summing to 55 s.", "Its runs, timed or not, include those on the perfect crystal, and the semilocal search for the defect's structures."]}}